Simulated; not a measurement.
{"material": "amorphous Si₇₈Al₂₂ oxynitride with 55% N", "nominal_atomic_percent": {"Al": 8.86, "N": 32.84, "O": 26.87, "Si": 31.42}, "how_its_cells_were_made": "The learned potential PET-MAD-S 1.6 cooled 6 melts of about 100 atoms (starting temperature 3600 to 4200 K) at 80 to 93 K/ps, with its pressure corrected to DFT's, to 45% of their starting temperature, and then to 300 K in a few ps. VASP, in r²SCAN+rVV10 without spin, then relaxed each glass's atoms and volume at 0 K. Springs kept the hot anions from pairing. So fast a quench leaves more disorder than a real glass has, and the composition may really crystallise or unmix.", "cells": 6, "density": {"method": "The volume that VASP's r²SCAN+rVV10 gave after the learned potential's quench.", "known_error": "It was 4% from the measured density (root mean square) in 45 oxide glasses and dense films.", "g_per_cm3": 2.88}, "thermal_conductivity": {"method": "Calculated by the harmonic theory of Allen and Feldman, in r²SCAN+rVV10 without spin, by our plane-wave PAW DFT code. That relaxed each cell's atoms again at its volume, to 0.003 eV/Å, and found its force constants by perturbation theory, at 500 eV and Γ. They were interpolated to 4×4×4 wavevectors, with the long-ranged forces of the Born charges. A mode's diffusivity sums its couplings to the others by the heat flux, and we gave that sum's delta function a Gaussian's standard deviation of 1.7 to 1.8 meV, which is four spacings of the lower half of the modes. The modes have Bose–Einstein statistics, and the structure is frozen at every temperature. Anharmonicity, the long free paths of sound waves, any electrons' heat and a film's interfaces are left out.", "known_error": "It usually reads low, and it failed its check on films. For about 55 bulk oxide glasses at room temperature, it gave a median 0.8 of the measured value, and 0.65 to 1.1 for eight in ten. About a quarter of those were measured as diffusivities, which we multiplied by our own heat capacities. For 19 oxide and nitride films the median was 0.8 too, but that range was 0.5 to 1.6, and it predicted the changes between one laboratory's films no better than assuming none. In–Zn and In–Ga–Zn oxides read 0.45 to 0.75, and no oxide of Hf or Zr could be checked. Other temperatures are nearly unchecked, and the cold values can be much lower still, as Si₃N₄'s was at 100 K.", "numerical_tests": "In tests on three to fourteen oxide cells each, other k-points, a higher cutoff or HSE06 moved the value at 300 K by under 2%. Twice the atoms moved Al₂O₃'s by 2%, and SiO₂'s by −1 ± 8%. VASP's force constants, with our own sum, agreed within 3% in two cells.", "cautions": ["Some of these results are doubtful; see the notes after them."], "at_300_k_w_per_m_k": 1.22, "its_standard_error_over_the_cells": 0.01, "by_cell_at_300_k_w_per_m_k": {"1": 1.23, "2": 1.22, "3": 1.27, "4": 1.23, "5": 1.18, "6": 1.18}, "thermal_diffusivity_at_300_k_mm2_per_s": 0.59, "by_temperature_w_per_m_k": {"100 K": 0.474, "150 K": 0.744, "200 K": 0.949, "250 K": 1.1, "300 K": 1.22, "400 K": 1.37, "500 K": 1.47, "600 K": 1.53}, "notes_on_the_results": {"cautions": ["In cells 1, 2, 3, 4 and 5, halving or doubling the Gaussian changes the value at 100 K by 11 to 15%."]}}, "minimum_thermal_conductivity": {"method": "Cahill and Pohl's formula, for comparison, with the speeds of sound from Voigt's averages of VASP's r²SCAN+rVV10 elastic constants. For those a learned potential proposed how the ions follow a strain.", "known_error": "For about 75 oxides and nitrides, the value at 300 K was a median 1.0 times the measured one, and 0.7 to 1.6 for eight in ten. Such cells' Young's moduli average about a fifth under the measured ones, so the speeds are probably a tenth low.", "longitudinal_and_transverse_speeds_km_per_s": [8.6, 4.97], "at_300_k_w_per_m_k": 1.5, "at_high_temperature_w_per_m_k": 2.0}, "thermodynamics": {"method": "Our harmonic sums over the same r²SCAN+rVV10 modes of our DFT code, at constant volume.", "known_error": "They weren't checked against measurements. They leave out anharmonicity, expansion, the glass transition and the configurational entropy.", "heat_capacity_j_per_g_k": {"100 K": 0.194, "150 K": 0.351, "200 K": 0.492, "250 K": 0.614, "300 K": 0.716, "400 K": 0.869, "500 K": 0.97, "600 K": 1.04}, "vibrational_entropy_at_300_k_j_per_k_and_mole_of_atoms": 11.4, "zero_point_energy_mev_per_atom": 106.0}, "vibrations": {"method": "Our sums over the same harmonic r²SCAN+rVV10 modes and Allen–Feldman diffusivities of our DFT code, with the cells pooled. A participation ratio is 1 where all atoms share a mode's energy equally.", "known_error": "They weren't checked against measurements. In four cells of various glasses, VASP's wavenumbers agreed within about 5 cm⁻¹ (root mean square). So small a cell describes the lowest band poorly, and overstates a localised mode's participation ratio.", "columns": ["per cent of the modes", "their mean diffusivity in mm²/s", "per cent of the conductivity at 300 K", "their mean participation ratio at Γ", "per cent of the infrared intensity at Γ, by the Born charges of every cell"], "by_wavenumber_per_cm": {"0 to 100": [1.6, 1.803, 8.5, 0.29, 0.1], "100 to 200": [8.9, 0.867, 21.7, 0.45, 0.8], "200 to 300": [12.8, 0.693, 23.1, 0.46, 2.2], "300 to 400": [13.7, 0.608, 19.5, 0.48, 4.3], "400 to 500": [11.5, 0.499, 11.7, 0.47, 6.9], "500 to 600": [8.3, 0.414, 5.8, 0.42, 6.4], "600 to 700": [8.5, 0.34, 4.0, 0.36, 8.4], "700 to 800": [8.7, 0.246, 2.4, 0.31, 13.4], "800 to 900": [7.2, 0.19, 1.2, 0.2, 17.7], "900 to 1000": [7.3, 0.227, 1.1, 0.18, 20.0], "1000 to 1100": [6.5, 0.254, 0.8, 0.17, 12.5], "1100 to 1200": [3.9, 0.229, 0.3, 0.1, 5.3], "1200 to 1300": [0.8, 0.103, 0.0, 0.03, 1.5], "1300 to 1400": [0.2, 0.016, 0.0, 0.02, 0.2], "1400 to 1500": [0.1, 0.015, 0.0, 0.02, 0.2]}}, "dielectric_response": {"method": "Perturbation theory in r²SCAN+rVV10 by our DFT code, on a shifted 2×2×2 mesh, with the ions' part from the harmonic modes at Γ. One soft mode can dominate that part in a cell, so these are medians over every cell.", "known_error": "These weren't themselves checked against measurements. In 356 oxide cells both constants were a median 2% above those of a method in VASP, whose static constant erred by about 25% against measured oxides. That one was 1.6 to 1.8 times too high for five of nine films with much La or Zr, and only 0.4 to 0.6 of the four highest measured constants, those of Nb₂O₅, SrTa₂O₆, LaLuO₃ and a bismuth borate.", "electronic_dielectric_constant": 3.33, "static_dielectric_constant": 7.59, "mean_born_charges_e": {"Al": 2.77, "N": -2.26, "O": -1.91, "Si": 3.22}}, "run_times": ["r²SCAN+rVV10 relaxation, perturbation theory with a field and Allen–Feldman sums in our DFT code, 6 runs (97 to 102 atoms): 318 to 480 s each on 16 vCPUs (AMD EPYC)."]}